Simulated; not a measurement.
{"property": "core-level binding energies and their shifts (XPS)", "surface": "α-cristobalite SiO₂(101) with 2.4 OSiMe₃ and 2.4 OH per nm²", "species": "SOCl2 (thionyl chloride), after a reaction on the surface. It has become CH3Cl2OS (with CH3 from the slab, bonded to the surface's Si). Within the slab 1 Si–C bond opened.", "structure_from": "r²SCAN+rVV10 in our DFT code relaxed it, after a search with a learned potential. That search was for the whole adsorbate and met this product on the way, so other products may lie lower, and the barrier to it wasn't calculated. In that functional it lies at -0.80 eV from the clean slab and the free adsorbate.", "series": ["Core levels of the products of the adsorption of chlorinating gases on α-cristobalite SiO₂(101) with 2.4 OSiMe₃ and 2.4 OH per nm², changing the gas", "Core levels of the products of the adsorption of compounds of S on α-cristobalite SiO₂(101) with 2.4 OSiMe₃ and 2.4 OH per nm², changing the ligands", "Core levels of the products of the adsorption of SOCl2 on the metals, nitrides and oxides that meet in selective deposition, changing the surface"], "slab": "The slab was cut from the bulk crystal, with two sheets of tetrahedra. Its lowest layers are held at the bulk's places, and their cut bonds are capped with H. Its top was annealed with the learned potential PET-MAD-S 1.6, and r²SCAN+rVV10 then chose among several forms. SiMe₃ took the place of H in half of the silanols. Here its cell has 65 O, 36 Si, 48 H, 12 C, S and 2 Cl in all, on 1.63 nm², which makes 0.61 of the added species per nm². The groups are crowded, and this is one of several ways to place them.", "definition": "A binding energy is the energy that takes one electron out of that atom's core shell, with the other electrons relaxed and the nuclei held, as in the main line of an X-ray photoelectron spectrum (XPS). It counts from the clean face's vacuum level, with the substrate's own lines held where they are on the clean face, as spectra are aligned in practice. A measured spectrum counts from the sample's Fermi level, and so lies several eV lower, so it's the distances between the lines here, the substrate's included, that compare with one. A shift is this line less the other, so that a positive one is a higher binding energy. Its initial-state part is the change in the depth of the shell's Kohn–Sham level without a hole, and its final-state part is the rest, which is negative where the hole is better screened. Satellites, multiplets and vibrations are left out.", "method": "Plane-wave PAW DFT in VASP 6.6.1, in r²SCAN, HSE06 and PBEsol, all on that one structure, with a cutoff of 450 eV, real-space projectors, Gaussian smearing of 0.05 eV, the Γ point, and the Coulomb kernel cut off across the vacuum. The PAW files are O, Si_GW, H, C, S_GW and Cl_GW. Each energy is the difference of two self-consistent total energies, with and without the hole (ΔSCF). The hole is spherical and has no spin, and the rest of the core is frozen. The runs have no spin. The electron leaves the slab. Our own classical correction turns the thin slab, with a hole in every cell, into a thick solid with one hole. It treats the hole as a charge in a layered dielectric (after Komsa and Pasquarello, Phys. Rev. Lett. 110, 095505, 2013), whose permittivity is the slab's own answer to a field in r²SCAN. With a hole the bands' fillings are held, with few or no empty bands, so VASP's warnings of too few bands and of their order are expected. The energy is minimised until a step gains under 3 meV, or for at most 16 steps (twice, if those still gain over 30), in PBEsol from the ground state's orbitals, and then in each other functional from the last one's. That aims at the state which grows out of the ground state, though where the hole pulls an empty level down, electrons can drift into it. Charges are Bader's, from critic2, and count the hole's own. They're only a rough guide to a shift, since a hole makes its atom's basin swell, and the border between two atoms of one element moves easily. So a species' gain of Bader electrons overstates what the hole draws from the slab, most of all where its atom is bonded to the surface. A bond here is a distance within about 0.4 Å of the sum of two covalent radii.", "scale": "The calculation gives only differences, so each functional is made to match one measured line of each element, which no shift depends on: S 2p3/2 at 170.2 eV in H2S gas (as given by Jolly, 1980); O 1s at 539.9 eV in H2O gas (as given by Ozaki et al., 2016); Cl 2p3/2 at 207.39 eV in HCl gas (as given by Beach, 1985); Si 2p3/2 at 107.1 eV in SiH4 gas (our estimate from the 107.3 eV that Ozaki et al., 2016 give for Si 2p, which we take for the doublet's centre); C 1s at 290.84 eV in CH4 gas (as given by Wang and Chong, 2025).", "known_errors": "Our lab check was on OH, water and small molecules on oxides, half of them on TiO₂. r²SCAN missed 14 measured shifts between two lines of one element in one sample by 0.30 eV on average, or 11% of their mean size (HSE06 by 0.31 eV and PBEsol by 0.29 eV), and by 1.1 at most, and had the right sign in 14 of the 14 of 0.2 eV or more. It missed 4 distances between lines of unlike elements by 0.34 eV on average, or 0.16% (HSE06 by 0.26 eV and PBEsol by 0.53 eV), and by 0.5 at most. That met our own marks. It had no case like this one, with such a species on this sort of substrate, so these values' errors may be larger. On the molecules by which we chose the PAW files, r²SCAN's shifts differed on average from those of all-electron PySCF, whose whole core relaxes, by 0.29 eV for S (6%; 6 molecules; 0.05 eV in the final-state part alone), 0.03 eV for O (2%; 8 molecules; 0.05 eV in the final-state part alone), 0.09 eV for Cl (3%; 7 molecules; 0.03 eV in the final-state part alone), 0.18 eV for Si (7%; 6 molecules; 0.11 eV in the final-state part alone) and 0.05 eV for C (1%; 10 molecules; 0.03 eV in the final-state part alone). In tests on a few insulators and semiconductors, a line moved by 0.03 eV on average and 0.16 at most with the holes twice as far apart, at the same coverage (21 holes, in PBEsol); by 0.03 eV on average and 0.10 at most with a thicker slab (9 holes, in PBEsol); by 0.01 eV on average and 0.08 at most with a finer k-mesh (15 holes, in PBEsol); by 0.03 eV on average and 0.13 at most with a cutoff of 600 eV and exact projectors (9 holes, in r²SCAN). Between our thin slabs of one compound, the distance of the substrate's own lines from each other varies by up to about 0.4 eV (0.7 in SrTiO₃). No shift of a surface species from a free molecule was checked against measurements, and such a one also has the error of the face's vacuum level. The lines are for this coverage, and include the field of the species in the other cells. In three PBEsol tests outside metals, a quarter of the coverage moved a line by 0.14 to 0.37 eV, or 14 to 27% of the species' change to the vacuum level. A line also depends on its structure: bonds 0.02 Å shorter moved one molecule's Hf 4f by 0.22 eV.", "substrate": {"about": "Its own lines are of a hole on one atom near the clean slab's middle, which is only 7 Å under its outermost atoms, moved by their initial-state shifts to the mean of that element's atoms there.", "binding_energy_eV": {"Si 2p3/2": {"r²SCAN": 107.84, "HSE06": 107.87, "PBEsol": 107.58}, "O 1s": {"r²SCAN": 537.27, "HSE06": 537.23, "PBEsol": 537.22}}, "electronic_permittivity_in_the_slab's_middle_in_r²SCAN": 2.2, "change_of_the_vacuum_level_from_the_clean_face's_in_r²SCAN_eV": 0.66}, "lines": [{"line": "S 2p3/2", "atom": "S1", "which_is": "S in Cl2OS, bonded to O and 2 Cl, and to C of the surface", "atoms_like_it_with_itself": 1, "bond_lengths_ang": {"O": [1.67], "Cl": [2.06, 2.43], "surface C": [1.8]}, "height_over_the_clean_face's_outermost_heavy_atom_ang": -0.5, "doubt": "Its energy was slow to settle, probably as electrons drifted into a level that the hole pulls down. So every functional's value may include some or all of that transfer, and a measured line may be split, or lie higher. ", "binding_energy_eV": {"r²SCAN": 171.7, "HSE06": 171.94, "PBEsol": 171.48}, "shifts": [{"from": "free SOCl2's S bonded to O and 2 Cl", "eV": {"r²SCAN": -2.69, "HSE06": -2.64, "PBEsol": -2.68}, "initial-state_part_in_r²SCAN_eV": -1.21, "final-state_part_in_r²SCAN_eV": -1.48}], "in_r²SCAN": {"bader_charge_without_and_with_the_hole_e": [1.14, 0.72], "species'_gain_of_bader_electrons_with_the_hole": 0.54, "correction_for_the_hole's_images_already_included_eV": 2.23}}, {"line": "O 1s", "atom": "O2", "which_is": "O in Cl2OS, bonded to S, and to Si of the surface", "atoms_like_it_with_itself": 1, "bond_lengths_ang": {"S": [1.67], "surface Si": [1.67]}, "height_over_the_clean_face's_outermost_heavy_atom_ang": -1.6, "binding_energy_eV": {"r²SCAN": 536.6, "HSE06": 536.54, "PBEsol": 536.61}, "shifts": [{"from": "the substrate's own line", "eV": {"r²SCAN": -0.67, "HSE06": -0.69, "PBEsol": -0.62}, "initial-state_part_in_r²SCAN_eV": 0.27, "final-state_part_in_r²SCAN_eV": -0.94}, {"from": "free SOCl2's O bonded to S", "eV": {"r²SCAN": -2.54, "HSE06": -2.53, "PBEsol": -2.59}, "initial-state_part_in_r²SCAN_eV": -1.37, "final-state_part_in_r²SCAN_eV": -1.17}], "in_r²SCAN": {"bader_charge_without_and_with_the_hole_e": [-1.38, -0.82], "species'_gain_of_bader_electrons_with_the_hole": 0.27, "correction_for_the_hole's_images_already_included_eV": 2.22}}, {"line": "Cl 2p3/2", "atom": "Cl3", "which_is": "Cl in Cl2OS, bonded to S", "atoms_like_it_with_itself": 1, "bond_lengths_ang": {"S": [2.43]}, "height_over_the_clean_face's_outermost_heavy_atom_ang": 1.0, "binding_energy_eV": {"r²SCAN": 201.98, "HSE06": 201.91, "PBEsol": 202.08}, "shifts": [{"from": "free SOCl2's Cl bonded to S", "eV": {"r²SCAN": -4.45, "HSE06": -4.54, "PBEsol": -4.34}, "initial-state_part_in_r²SCAN_eV": -3.45, "final-state_part_in_r²SCAN_eV": -1.0}], "in_r²SCAN": {"bader_charge_without_and_with_the_hole_e": [-0.58, 0.07], "species'_gain_of_bader_electrons_with_the_hole": 0.18, "correction_for_the_hole's_images_already_included_eV": 2.31}}, {"line": "Cl 2p3/2", "atom": "Cl4", "which_is": "Cl in Cl2OS, bonded to S", "atoms_like_it_with_itself": 1, "bond_lengths_ang": {"S": [2.06]}, "height_over_the_clean_face's_outermost_heavy_atom_ang": -0.4, "doubt": "Its energy was slow to settle, probably as electrons drifted into a level that the hole pulls down. So every functional's value may include some or all of that transfer, and a measured line may be split, or lie higher. ", "binding_energy_eV": {"r²SCAN": 204.92, "HSE06": 205.02, "PBEsol": 204.81}, "shifts": [{"from": "free SOCl2's Cl bonded to S", "eV": {"r²SCAN": -1.51, "HSE06": -1.43, "PBEsol": -1.62}, "initial-state_part_in_r²SCAN_eV": -0.47, "final-state_part_in_r²SCAN_eV": -1.04}], "in_r²SCAN": {"bader_charge_without_and_with_the_hole_e": [-0.21, 0.23], "species'_gain_of_bader_electrons_with_the_hole": 0.26, "correction_for_the_hole's_images_already_included_eV": 2.24}}, {"line": "Si 2p3/2", "atom": "Si5", "which_is": "surface Si bonded to O and 2 C, and to O of the species", "atoms_like_it_with_itself": 1, "bond_lengths_ang": {"O": [1.65], "C": [1.85, 1.85], "species O": [1.67]}, "height_over_the_clean_face's_outermost_heavy_atom_ang": -1.4, "binding_energy_eV": {"r²SCAN": 106.52, "HSE06": 106.55, "PBEsol": 106.4}, "shifts": [{"from": "the substrate's own line", "eV": {"r²SCAN": -1.32, "HSE06": -1.32, "PBEsol": -1.19}, "initial-state_part_in_r²SCAN_eV": -0.99, "final-state_part_in_r²SCAN_eV": -0.33}], "in_r²SCAN": {"bader_charge_without_and_with_the_hole_e": [3.0, 2.54], "correction_for_the_hole's_images_already_included_eV": 2.19}}, {"line": "C 1s", "atom": "C6", "which_is": "surface C bonded to 3 H, and to S of the species", "atoms_like_it_with_itself": 1, "bond_lengths_ang": {"H": [1.08, 1.09, 1.09], "species S": [1.8]}, "height_over_the_clean_face's_outermost_heavy_atom_ang": -1.8, "binding_energy_eV": {"r²SCAN": 290.17, "HSE06": 290.25, "PBEsol": 290.06}, "in_r²SCAN": {"bader_charge_without_and_with_the_hole_e": [-0.16, -1.15], "correction_for_the_hole's_images_already_included_eV": 2.19}}], "agreement_of_the_functionals": {"shifts_whose_sign_they_agree_on": 6, "shifts_whose_sign_they_disagree_on": 0, "their_mean_span": "0.12 eV, or 5% of the shifts' mean size"}, "clean_face's_top_atoms'_binding_energies_in_r²SCAN_eV": ["C bonded to 3 H and Si, 0.0 Å deep: 289.00", "Si bonded to O and 3 C, 1.4 Å deep: 105.70", "O bonded to H and Si, 3.3 Å deep: 537.76", "Si bonded to 4 O, 4.9 Å deep: 107.86", "O bonded to 2 Si, 2.7 Å deep: 536.72", "C bonded to 3 H and Si, 0.8 Å deep: 288.84", "C bonded to 3 H and Si, 1.9 Å deep: 288.60", "Si bonded to 4 O, 4.3 Å deep: 107.73"], "structure": {"about": "In Å, with z along the outward normal. The atoms with lines are numbered, and the rest of the species and the slab's nearest atoms follow.", "cell_ang": [[12.857, 0.0, 0.0], [-2.052, 12.692, 0.0], [0.0, 0.0, 23.0]], "atoms": ["S1 0.00 0.00 0.00", "O2 -1.25 0.04 -1.10", "Cl3 1.90 -0.25 1.49", "Cl4 0.21 2.04 0.11", "Si5 -2.88 0.40 -0.95", "C6 1.15 -0.51 -1.29", "H 2.07 0.05 -1.20", "H 0.64 -0.37 -2.24", "H 1.34 -1.56 -1.08", "O -3.54 -0.44 -2.21", "C -3.54 -0.19 0.68", "C -3.11 2.22 -1.22", "H -2.73 -0.27 1.41", "H -4.27 0.51 1.08", "H -4.09 2.41 -1.68", "H -4.01 -1.17 0.59", "H -2.34 2.62 -1.88", "H -3.07 2.77 -0.28", "H -2.27 -2.44 -1.44", "H -1.82 -2.32 0.27", "H 3.03 2.11 -0.44", "Si -3.36 -0.12 -3.78", "H 1.32 4.75 0.56", "O -2.02 0.76 -3.90", "H 1.01 -3.00 0.67", "O 1.86 2.03 -2.89", "C -2.05 -3.02 -0.54", "O 1.68 -2.44 -3.81", "H -6.04 0.61 -0.39", "H 1.50 2.91 -2.76"]}, "run_times": ["the ground state of a slab in VASP, in PBEsol and then r²SCAN and then HSE06, with its answer to a field (164 atoms): 1,320 s on 16 vCPUs (Intel Xeon).", "a core hole of a slab in VASP, in PBEsol and then r²SCAN and then HSE06, 6 runs (164 atoms): 877 to 1,665 s each on 16 vCPUs (AMD EPYC, Intel Xeon)."]}